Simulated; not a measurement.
{"formula": "ThB4O8", "space_group": "C2/c", "property": "Bader charges", "method": {"name": "r²SCAN, with Bader's analysis of the density", "program": "our DFT code", "known_error": "In our tests on over 100 crystals, our DFT code's and VASP's mean charges of an element differed by 0.01 e in the median, and by about 0.3 e at most, in perchlorates, where our DFT code's match a calculation with all the electrons."}, "notes": ["Sites are numbered by element in the order of the structure's list, and are given only where an element's atoms differ by 0.05 e or more.", "A Bader charge is not an oxidation state: in a salt it's usually smaller, and in an alloy it also counts how the atoms share the space.", "Our own script averages the atoms' charges, and gives any maximum of the density on a bond between two like atoms of a non-metal or metalloid to those atoms.", "The values leave out spin–orbit coupling.", "The remaining notes are on the crystal's structure and ground state.", "The gap in r²SCAN is typically 20 to 30% too narrow, by our tests."], "structure": {"cell": {"a": 16.124, "b": 4.202, "c": 7.317, "beta": 114.66}, "sites": [["Th", "4e", 0, 0.1904, 0.25], ["B", "8f", 0.1413, 0.3104, 0.9924], ["B", "8f", 0.196, 0.1977, 0.7046], ["O", "8f", 0.0523, 0.237, 0.9873], ["O", "8f", 0.133, 0.1973, 0.798], ["O", "8f", 0.1572, 0.3504, 0.5109], ["O", "8f", 0.2161, 0.1444, 0.1676]], "relaxed_in": "r²SCAN", "starting_structure": "a calculated one from the Materials Project"}, "values": {"mean_charges_e": {"Th": 2.89, "B": 2.44, "O": -1.58}, "charges_of_unlike_sites_e": {"O1": -1.49, "O2": -1.61, "O3": -1.6, "O4": -1.64}, "mean_basin_volumes_Å3": {"Th": 16.9, "B": 1.1, "O": 11.4}}, "ground_state": {"method": "r²SCAN", "program": "our DFT code", "energy_above_hull_meV_per_atom": 0, "magnetic_order": "none"}, "run_times": {"this_property": ["Our DFT code, r²SCAN single point with Bader charges (26 atoms, 160 k-points): 16 s on 16 vCPUs (AMD EPYC)."]}}